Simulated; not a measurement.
{"formula": "RhPdAs", "space_group": "F-43m", "property": "band gap", "method": {"name": "HSE06, without phonons or spin–orbit coupling", "program": "dft", "known_error": "In our tests HSE06 closed several narrow gaps, of up to 0.3 eV, and an optical one of 0.75 eV. A zero can also be false where the real crystal has a lower symmetry."}, "caution": "The crystal's structure or ground state is in some doubt; see the notes after the results.", "structure": {"cell": {"a": 5.772}, "sites": [["Rh", "4a", 0, 0, 0], ["Pd", "4b", 0.5, 0.5, 0.5], ["As", "4c", 0.25, 0.25, 0.25]], "relaxed_in": "r²SCAN", "starting_structure": "a calculated one from the Alexandria database"}, "values": {"band_gap_eV": 0.0}, "ground_state": {"method": "r²SCAN", "program": "dft", "energy_above_hull_meV_per_atom": 85, "band_gap_eV": 0.0, "magnetic_order": "none"}, "notes_on_the_results": {"notes": ["The remaining notes are on the crystal's structure and ground state.", "The crystal lies 85 meV per atom above another structure of this formula, one from our own calculations in space group Pnma."]}, "run_times": {"this_property": ["HSE06 single point with band energies (3 atoms, 7×7×7 k-mesh, bands at 3 k-points): 19 s on 16 vCPUs (Intel Xeon)."]}}